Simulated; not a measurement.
{"material": "amorphous SiO₂/largely crystalline HfO₂ with an oxide layer of 50% Lu and 50% Yb", "family": "dipole layers between amorphous silica and largely crystalline hafnia", "design": {"dopant": "Lu", "codopant": "Yb", "share": 50}, "added_cations_1e14_per_cm2": {"Lu": 3.63, "Yb": 3.63}, "method": "Learned potentials made this structure. NEP89 quenched the two films, and PET-MAD relaxed them, and then, with every mass set to 25 u, melted the middle of the stack at 5000 K, held it at 3200 K for 4.5 ps, cooled it to 1400 K in 9 ps and then to 100 K, and relaxed it. r²SCAN in VASP at 420 eV (PAW, Γ point, dipole correction) then relaxed it for up to 12 steps, towards 0.12 eV/Å. Atoms tagged 0 stayed where the potentials put them, and those tagged 2 moved as one body. A threshold shift is the vacuum step of a blank, which is the same stack with a layer of HfO₂, less this stack's. The learned potential is poor for open 4f shells, so it melted Lu in place of Yb, and only the DFT relaxation tells the two apart. There Yb is trivalent, with its 4f electrons held in the core, so their levels are left out of the gap. Our DFT code has no PAW file of Eu, Gd or Yb with 4f in the core, so VASP calculated these cells. The undoped ones are our DFT code's.", "check_against_measurements": "This method missed its check: for six elements, differences between mean shifts were 0.32 V off, where 0.25 was allowed and predicting no change gives 0.44. That supports a large change's direction, and not its size. The other quantities are unchecked. No measured shift was compared for Lu. No measured shift was compared for Yb.", "limits": "There is no silicon channel, gate metal or fixed charge, and the layer was put at the interface by hand. The potentials have no explicit long-range electrostatics. PET-MAD's energies favour large dipoles more than r²SCAN's do, so it probably exaggerates differences between layers. The slab's free faces can set its gap. The melt's height is fixed by an assumed volume for each oxide, which the added thickness mostly repeats.", "note": "This is one small glass. Its step scatters from glass to glass by 0.6 to 1.2 V, depending on the layer, so only the mean of many is a prediction. A state's shares are of its weight inside VASP's PAW spheres, and another division would give other shares.", "zero_of_the_shifts": "The blank only adds HfO₂ to HfO₂, which should shift nothing, yet its vacuum step lies 0.26 ± 0.05 V from that of the stack with no layer, for an unknown cause. So the zero of these shifts is unsure by about that much, and those from the blank were mostly more negative than the measured ones.", "threshold_shift_of_all_cells_V": {"mean": -0.288, "standard_error": 0.083, "cells": 128, "mean_from_the_stack_with_no_layer": -0.023}, "r2SCAN": {"vacuum_step_hafnia_less_silica_eV": -0.911, "slab_gap_eV": 4.388, "highest_filled_state_shares": {"O": 0.95, "Si": 0.0, "Hf": 0.05, "Lu": 0.0, "Yb": 0.0}, "lowest_empty_state_shares": {"O": 0.17, "Si": 0.0, "Hf": 0.8, "Lu": 0.01, "Yb": 0.02}, "threshold_shift_V": -0.551, "largest_force_left_eV_per_angstrom": 0.252, "dopants": {"Lu": {"effective_coordination_number": 5.02, "oxygen_bond_angstrom": 2.186, "share_of_its_oxygens_on_Si": 0.59, "share_of_its_oxygens_on_Hf": 0.41}, "Yb": {"effective_coordination_number": 5.04, "oxygen_bond_angstrom": 2.219, "share_of_its_oxygens_on_Si": 0.59, "share_of_its_oxygens_on_Hf": 0.5}}, "Si_O_Si_bridges": 40, "oxygens_on_one_Si": 16, "O_O_bonds": 0}, "structure_from_the_learned_potentials": {"cell_angstrom": [10.5, 10.5, 29.0], "elements": "O Si O O O O O O O O O O O Si Si Si O O Si Si O O O O Si Si O Si Si O Si O Si O O O O Si O Si Si O O O Si O O O O O Si O O O O O O O Si O Si O Si O O Si Si Si Si O O O Hf O O Hf Hf O O O O O O O O O O O O Hf O O O Hf O Hf O O O O O O Hf O Hf O O Hf Hf Hf O O Hf O O O Hf Hf O O O O Hf O Hf Hf O Hf O Hf O Hf O O Hf Hf O O O Hf O O O Hf O Lu Yb O Yb Lu O Yb O O O O Lu O Lu O O O O Yb", "tags": "01100111000100001100110111110001100100111000001010010110000111100011001111121122222111212221111211212221112211212222112211212122112221122211121211111111111111111111", "positions_angstrom": [[9.02, 7.674, 6.104], [6.904, 0.932, 13.56], [3.077, 7.5, 10.794], [6.569, 7.898, 8.714], [5.704, 0.952, 7.755], [9.406, 0.051, 11.564], [6.824, 6.282, 13.008], [2.573, 1.651, 9.835], [7.184, 9.766, 6.166], [5.627, 4.313, 5.538], [6.888, 3.154, 7.422], [1.66, 3.607, 11.274], [9.786, 10.264, 6.063], [10.114, 6.482, 6.442], [3.222, 9.884, 6.384], [6.782, 3.162, 5.794], [5.894, 6.456, 15.412], [0.258, 1.807, 16.579], [4.653, 4.762, 6.803], [9.652, 3.538, 6.078], [5.75, 6.252, 10.476], [0.494, 7.449, 10.453], [3.261, 10.345, 7.936], [5.724, 2.681, 9.837], [5.61, 5.803, 12.009], [1.862, 7.875, 9.765], [1.867, 9.518, 9.814], [7.185, 5.81, 14.629], [9.175, 4.836, 8.7], [6.327, 1.685, 5.304], [5.993, 0.391, 6.231], [7.142, 10.248, 10.043], [7.992, 9.9, 11.409], [0.166, 2.249, 5.937], [3.303, 5.57, 6.379], [10.003, 2.81, 12.505], [5.41, 5.811, 7.769], [2.508, 6.942, 6.796], [1.848, 1.115, 12.4], [5.496, 2.725, 11.441], [7.678, 8.87, 9.342], [2.224, 7.022, 8.388], [3.272, 8.268, 6.303], [9.987, 6.098, 8.034], [8.67, 9.215, 6.594], [1.891, 0.118, 5.762], [7.015, 9.948, 12.717], [4.352, 3.371, 7.64], [8.537, 6.676, 14.84], [10.084, 5.055, 5.631], [0.534, 0.724, 6.466], [9.786, 4.358, 10.152], [1.067, 7.062, 6.084], [8.256, 8.309, 10.849], [5.486, 4.225, 12.022], [8.748, 9.251, 8.216], [8.274, 3.358, 5.222], [9.363, 3.619, 7.661], [5.638, 2.512, 8.228], [4.024, 2.16, 11.854], [3.186, 7.721, 12.375], [4.373, 6.585, 12.76], [0.048, 3.995, 11.58], [4.597, 10.316, 5.664], [0.81, 0.624, 8.095], [6.348, 6.304, 8.969], [2.434, 2.184, 11.36], [1.522, 0.772, 16.436], [2.168, 0.381, 8.985], [7.698, 5.417, 8.964], [5.595, 0.747, 14.509], [0.123, 5.34, 12.519], [0.764, 5.828, 17.0], [0.156, 4.598, 15.578], [7.281, 8.596, 20.179], [1.953, 0.728, 23.345], [1.916, 8.734, 19.029], [9.701, 6.038, 18.216], [3.702, 7.127, 23.777], [3.702, 9.934, 23.718], [7.201, 9.936, 23.725], [7.204, 1.877, 23.776], [3.703, 4.685, 23.723], [6.924, 0.233, 18.954], [7.288, 3.44, 20.159], [9.99, 9.038, 13.897], [8.943, 4.731, 21.769], [9.313, 1.162, 19.2], [8.952, 7.452, 21.961], [8.952, 0.73, 23.348], [5.451, 9.979, 21.764], [4.478, 0.333, 18.552], [2.62, 6.16, 15.788], [5.465, 9.374, 19.599], [0.09, 8.849, 19.96], [1.953, 5.979, 23.35], [1.554, 6.701, 19.1], [1.844, 7.337, 13.249], [8.942, 9.98, 21.763], [7.436, 1.644, 16.664], [7.201, 4.687, 23.731], [5.452, 4.731, 21.768], [5.454, 0.73, 23.349], [3.679, 3.516, 20.092], [5.525, 4.628, 19.602], [3.632, 8.641, 20.11], [3.702, 1.875, 23.775], [0.204, 3.316, 22.25], [0.258, 2.439, 18.6], [2.194, 4.963, 19.665], [1.95, 4.727, 21.767], [5.532, 3.047, 18.296], [3.705, 8.565, 22.246], [1.954, 2.2, 21.958], [5.453, 7.452, 21.964], [1.95, 9.976, 21.762], [4.478, 7.019, 16.917], [8.78, 4.988, 19.534], [0.2, 9.934, 23.715], [0.204, 7.127, 23.775], [1.897, 1.538, 19.131], [8.618, 9.293, 17.412], [0.203, 8.564, 22.245], [2.978, 1.561, 16.51], [7.203, 3.32, 22.252], [8.83, 9.66, 19.372], [7.204, 7.128, 23.778], [3.704, 3.316, 22.249], [0.222, 3.862, 20.097], [7.441, 2.112, 18.558], [0.204, 1.876, 23.774], [8.951, 5.981, 23.353], [5.455, 2.202, 21.963], [5.658, 8.354, 17.892], [9.083, 8.428, 15.574], [5.454, 5.98, 23.353], [8.953, 2.204, 21.961], [0.202, 4.685, 23.72], [2.879, 8.063, 17.445], [3.653, 2.045, 18.378], [8.916, 3.509, 18.004], [1.953, 7.45, 21.96], [1.617, 0.168, 14.905], [7.202, 8.569, 22.249], [4.116, 5.71, 18.63], [1.736, 4.962, 14.143], [10.205, 7.42, 12.309], [7.426, 4.27, 14.866], [6.405, 10.192, 16.683], [2.148, 8.446, 15.371], [7.027, 5.831, 19.243], [8.862, 2.998, 15.627], [8.352, 1.304, 14.187], [1.678, 4.078, 17.976], [3.796, 9.088, 12.949], [6.591, 1.912, 12.278], [3.395, 1.349, 14.084], [2.789, 3.25, 14.124], [10.356, 0.795, 13.208], [0.353, 7.624, 16.2], [4.345, 8.63, 15.543], [7.205, 9.073, 15.168], [1.345, 10.014, 17.425], [5.63, 8.369, 13.947]]}, "structure_after_r2SCAN": {"cell_angstrom": [10.5, 10.5, 29.0], "elements": "O Si O O O O O O O O O O O Si Si Si O O Si Si O O O O Si Si O Si Si O Si O Si O O O O Si O Si Si O O O Si O O O O O Si O O O O O O O Si O Si O Si O O Si Si Si Si O O O Hf O O Hf Hf O O O O O O O O O O O O Hf O O O Hf O Hf O O O O O O Hf O Hf O O Hf Hf Hf O O Hf O O O Hf Hf O O O O Hf O Hf Hf O Hf O Hf O Hf O O Hf Hf O O O Hf O O O Hf O Lu Yb O Yb Lu O Yb O O O O Lu O Lu O O O O Yb", "tags": "01100111000100001100110111110001100100111000001010010110000111100011001111121122222111212221111211212221112211212222112211212122112221122211121211111111111111111111", "positions_angstrom": [[9.02, 7.674, 6.104], [6.929, 1.073, 13.493], [3.026, 7.444, 10.726], [6.569, 7.898, 8.714], [5.704, 0.952, 7.755], [9.323, 0.353, 11.448], [6.761, 6.432, 12.911], [2.594, 1.673, 9.79], [7.184, 9.766, 6.166], [5.627, 4.313, 5.538], [6.888, 3.154, 7.422], [1.657, 3.655, 11.185], [9.786, 10.264, 6.063], [10.114, 6.482, 6.442], [3.222, 9.884, 6.384], [6.782, 3.162, 5.794], [5.927, 6.619, 15.34], [0.27, 2.022, 16.377], [4.653, 4.762, 6.803], [9.652, 3.538, 6.078], [5.695, 6.306, 10.444], [0.418, 7.513, 10.39], [3.261, 10.345, 7.936], [5.735, 2.738, 9.82], [5.534, 5.882, 11.976], [1.817, 7.883, 9.733], [1.875, 9.528, 9.823], [7.192, 5.991, 14.516], [9.175, 4.836, 8.7], [6.327, 1.685, 5.304], [5.993, 0.391, 6.231], [7.076, 10.309, 9.952], [7.967, 10.086, 11.318], [0.166, 2.249, 5.937], [3.303, 5.57, 6.379], [10.056, 2.998, 12.638], [5.41, 5.811, 7.769], [2.508, 6.942, 6.796], [1.852, 1.21, 12.348], [5.496, 2.818, 11.412], [7.65, 8.908, 9.326], [2.224, 7.022, 8.388], [3.272, 8.268, 6.303], [9.987, 6.098, 8.034], [8.67, 9.215, 6.594], [1.891, 0.118, 5.762], [6.994, 10.112, 12.628], [4.352, 3.371, 7.64], [8.538, 6.899, 14.634], [10.084, 5.055, 5.631], [0.534, 0.724, 6.466], [9.761, 4.368, 10.167], [1.067, 7.062, 6.084], [8.272, 8.466, 10.855], [5.432, 4.308, 11.994], [8.748, 9.251, 8.216], [8.274, 3.358, 5.222], [9.363, 3.619, 7.661], [5.638, 2.512, 8.228], [4.038, 2.218, 11.808], [3.205, 7.839, 12.261], [4.279, 6.621, 12.733], [0.083, 4.092, 11.577], [4.597, 10.316, 5.664], [0.81, 0.624, 8.095], [6.348, 6.304, 8.969], [2.456, 2.25, 11.296], [1.504, 0.948, 16.299], [2.168, 0.381, 8.985], [7.698, 5.417, 8.964], [5.611, 0.946, 14.445], [0.238, 5.486, 12.426], [0.74, 6.048, 16.813], [0.179, 4.808, 15.388], [7.274, 8.855, 19.94], [1.943, 0.979, 23.093], [1.899, 8.928, 18.851], [9.666, 6.283, 17.997], [3.692, 7.378, 23.525], [3.692, 10.185, 23.466], [7.191, 10.187, 23.473], [7.194, 2.128, 23.524], [3.693, 4.936, 23.471], [6.939, 0.492, 18.752], [7.279, 3.683, 19.924], [9.932, 9.249, 13.732], [8.933, 4.982, 21.517], [9.325, 1.41, 18.983], [8.941, 7.704, 21.71], [8.942, 0.982, 23.096], [5.441, 10.23, 21.512], [4.514, 0.596, 18.316], [2.586, 6.344, 15.668], [5.462, 9.635, 19.373], [0.066, 9.058, 19.765], [1.943, 6.23, 23.098], [1.538, 6.908, 18.857], [1.84, 7.61, 13.154], [8.932, 10.231, 21.512], [7.465, 1.896, 16.465], [7.19, 4.938, 23.479], [5.442, 4.982, 21.516], [5.444, 0.98, 23.097], [3.686, 3.751, 19.854], [5.527, 4.854, 19.362], [3.638, 8.894, 19.885], [3.692, 2.126, 23.523], [0.193, 3.566, 21.998], [0.264, 2.679, 18.388], [2.201, 5.189, 19.433], [1.94, 4.978, 21.515], [5.538, 3.279, 18.063], [3.694, 8.816, 21.995], [1.943, 2.451, 21.706], [5.443, 7.703, 21.712], [1.94, 10.226, 21.51], [4.459, 7.258, 16.743], [8.772, 5.216, 19.297], [0.19, 10.186, 23.463], [0.193, 7.378, 23.523], [1.924, 1.835, 18.908], [8.64, 9.559, 17.216], [0.193, 8.815, 21.994], [2.977, 1.725, 16.316], [7.193, 3.571, 22.0], [8.832, 9.924, 19.174], [7.194, 7.38, 23.526], [3.693, 3.567, 21.997], [0.207, 4.096, 19.871], [7.467, 2.36, 18.336], [0.194, 2.127, 23.522], [8.941, 6.232, 23.101], [5.445, 2.454, 21.712], [5.627, 8.633, 17.66], [9.045, 8.65, 15.416], [5.444, 6.231, 23.102], [8.943, 2.455, 21.71], [0.191, 4.936, 23.469], [2.871, 8.336, 17.252], [3.676, 2.289, 18.145], [8.94, 3.743, 17.778], [1.942, 7.7, 21.708], [1.605, 0.301, 14.787], [7.192, 8.82, 21.998], [4.096, 5.947, 18.431], [1.82, 5.119, 14.031], [10.181, 7.539, 12.275], [7.474, 4.455, 14.71], [6.438, 10.463, 16.511], [2.115, 8.628, 15.211], [7.016, 6.04, 18.983], [8.947, 3.196, 15.394], [8.397, 1.397, 14.092], [1.646, 4.319, 17.761], [3.956, 9.198, 12.626], [6.64, 2.073, 12.233], [3.405, 1.512, 14.023], [2.833, 3.406, 13.993], [10.366, 0.903, 13.11], [0.322, 7.842, 16.002], [4.271, 8.706, 15.264], [7.173, 9.26, 15.029], [1.282, 10.255, 17.35], [5.662, 8.494, 13.777]]}, "run_times": ["melt and quench of 2 cells with the learned potential PET-MAD, 64 runs (164 atoms): 2,031 to 5,452 s each on 4 vCPUs (AMD EPYC, Intel Xeon).", "r²SCAN relaxation in VASP, 128 runs (164 atoms): 2,058 to 8,592 s each on 16 vCPUs (AMD EPYC, Intel Xeon).", "HSE06 single point in VASP, 4 runs (164 atoms): 1,301 to 2,022 s each on 16 vCPUs (AMD EPYC, Intel Xeon)."]}